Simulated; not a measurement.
{"formula": "Ag2InGaS4", "space_group": "I-4", "property": "point defect", "of": {"defect": "In on Ga's site"}, "method": {"name": "r²SCAN supercell at one k-point, searched from several starting structures in PBEsol, corrected for its size, and set against HSE06's band edges", "program": "VASP 6.6.1, with our DFT code for the band edges and the permittivity, and pydefect 0.10.1 for the correction", "known_error": "This sort of defect wasn't checked systematically, but donors' levels deeper than 0.1 eV were 0.4 eV from measured ones on average, and anion vacancies' 0.6 eV; formation energies were 0.5 eV off for Schottky and Frenkel pairs, nearly all in halides, and a like calculation of neutral oxygen vacancies was 0.8 eV off."}, "notes": ["Charges from +2 to −2 were calculated, in a supercell of 48 atoms whose images lie 10.7 Å apart. There, at one mean-value k-point, away from Γ, VASP relaxed 15 defect structures with PBEsol, and then, with r²SCAN, the best at each charge that the defect held. A relaxation stops, often at its first step in the second functional, once it is predicted to gain under 4 meV more in the first or 8 meV in the second, and that gain is counted. One that runs out of steps may have up to 50 meV left. The size correction (after Kumagai and Oba) uses a static permittivity of 9.3 to 9.5 by axis.", "An electron that might trap itself beside it wasn't sought. Only the nearest neighbours are listed, so longer bonds may be left out.", "The remaining notes are on the crystal's structure and ground state.", "r²SCAN puts Cu's and Ag's filled d levels too high, so such a compound's gap is typically 0.6 to 1.1 eV too narrow, and can close."], "caution": "Some of these results are doubtful; see the notes after them.", "structure": {"cell": {"a": 5.823, "c": 10.873}, "sites": [["Ag", "2a", 0, 0, 0], ["Ag", "2c", 0, 0.5, 0.25], ["In", "2b", 0, 0, 0.5], ["Ga", "2d", 0, 0.5, 0.75], ["S", "8g", 0.2244, 0.2653, 0.6316]], "relaxed_in": "r²SCAN", "starting_structure": "a calculated one from the Materials Project"}, "values": {"stable_charges": null, "transition_levels": null, "formation_energy_with_fermi_level_at_valence_band_top_eV": null, "formation_energy_with_fermi_level_in_mid_gap_eV": null}, "ground_state": {"method": "r²SCAN", "program": "our DFT code", "energy_above_hull_meV_per_atom": 0, "magnetic_order": "none"}, "notes_on_the_results": {"notes": ["The band edges are HSE06's, by our DFT code, 1.8 eV apart. Aligned by the mean electrostatic potential, HSE06's valence-band top lies 0.48 eV below r²SCAN's, and its conduction-band bottom 0.20 eV above r²SCAN's, whose gap is 1.15 eV with the supercell's settings. Unless it is said below, a deep level stays put while those edges move, so its depth changes by that edge's shift.", "The defect's levels aren't settled, since at a charge of +1 the whole cell rearranged. Started from the same rearrangement, the perfect supercell gains nothing that matters in PBEsol, so the rearrangement is the defect's own, and reaches too far for this cell.", "The study goes on without counting those runs of the defect, so none of the numbers below is settled. That leaves no calculated state at a charge of +1, though one there may be stable. It may lie far lower, so any formation energy below may be far too high, and any charge beyond those that were calculated is a guess. The states that are counted give no level in the gap.", "At a charge of 0, it has 4 S at 2.46 Å, where Ga had 4 S at 2.29 Å.", "Formation energy, not settled: 0.07 eV with the Fermi level in mid-gap (0.07 eV at the valence-band top and 0.07 eV at the conduction-band bottom), under the conditions of growth that favour the defect most, with chemical potentials, counted from the elements at 0 K, of −0.75 eV for In and −0.98 eV for Ga, in equilibrium with solid AgGaS₂ from the Materials Project and solid AgInS₂ from the Materials Project.", "At a charge of +1 and 0 at least one starting structure didn't settle, or rearranged the whole cell, and is left out.", "These further numbers aren't settled. A state at a charge of +1 isn't counted, since the whole cell rearranged. If it is counted, then by r²SCAN's own states, at +2, +1 and 0, the uncounted state at a charge of +1 misses being stable by 3.03 eV."]}, "run_times": {"this_property": ["Our DFT code, r²SCAN single point (8 atoms, 4×4×4 k-mesh): 6 s on 4 vCPUs (AMD EPYC).", "Our DFT code, HSE06 single point (8 atoms, 75 k-points): 30 s on 16 vCPUs (AMD EPYC).", "Our DFT code, r²SCAN single point with band energies (8 atoms, 5×5×5 k-mesh, bands at 4 k-points): 7 s on 4 vCPUs (AMD EPYC).", "Our DFT code, r²SCAN DFPT Γ-point phonons, permittivity and Born charges with their ground state (8 atoms, 128 k-points, 9×9×9 k-mesh for the density and further k-points of its own for the field's response): 80 s on 16 vCPUs (AMD EPYC).", "pydefect, finite-size charge corrections, 14 runs: 2 to 4 s each on 4 vCPUs (AMD EPYC), summing to 41 s.", "Its runs, timed or not, include those on the perfect crystal, and any on an element, but not those behind its hull of competing phases."]}}